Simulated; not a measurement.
{"series": "Core levels of the products of the adsorption of AsH3 on Ru(0001)", "what_changes": "how the surface is ended", "about": "These values are gathered from the members' own records, and the series may have further members that aren't given here. A pair of members is compared in the methods that have both. The methods disagree on it if two put it in opposite orders, each by more than any stated margin, and it's otherwise too close to tell if one is within that margin. Signs are counted likewise. A percentage is null where the mean size is within the margin. Agreement between methods doesn't show that they're right.", "quantities": [{"quantity": "As 3d5/2 binding energy from the Fermi level, in eV", "methods_and_checks": ["Plane-wave PAW DFT in VASP 6.6.1, as the difference of total energies with and without a core hole, corrected on a surface for the hole's periodic images. Each functional takes the same structure, which r²SCAN+rVV10 in our DFT code relaxed, mostly from a learned potential's proposal. Each element's binding energies are tied to one measured line, so the functionals' agreement on their size shows little, and it's their changes between members that test them. The runs have a frozen core, and on our test molecules r²SCAN's 2p shifts of Al, Si, P and S were on average 6 to 7% larger than all-electron PySCF's, by up to 0.6 eV, and some metals' were off by as large a share or more. A small shift whose initial- and final-state parts nearly cancel can be off by a larger one. A member with unlike atoms of an element gives the sort that its note names. Unless the quantity names an element, that atom can be of another element from one member to the next, as the one that binds comes first. Outside metals each face has its own zero, its vacuum level, so a change of binding energy between faces includes that of their potentials, and spectra wouldn't show it as it stands. Members can differ in their site and coverage, and their own records have the known errors."], "members": [{"member": "bare Ru(0001)", "note": "3d5/2 of As, bonded to 3 Ru of the surface; its sort is unchecked against measurements", "r²SCAN": 40.18, "RPBE": 40.32, "PBEsol": 40.36}, {"member": "Ru(0001), with a quarter layer of O in hcp hollows (2×2)", "note": "3d5/2 of As, bonded to 3 Ru of the surface; its sort is unchecked against measurements", "r²SCAN": 40.29, "RPBE": 40.45, "PBEsol": 40.48}], "agreement": {"margin": 0.1, "all methods": {"on_each_member's_sign": {"agree": 2, "disagree": 0}, "on_each_pair's_order": {"agree": 1, "disagree": 0}}, "RPBE against r²SCAN": {"on_each_member's_sign": {"agree": 2, "disagree": 0}, "on_each_pair's_order": {"agree": 1, "disagree": 0}, "mean_difference": 0.15, "mean_absolute_difference_as_percent_of_the_mean_size": 0.4, "mean_absolute_difference_in_changes_between_members_as_percent_of_their_mean_size": 18.2}, "PBEsol against r²SCAN": {"on_each_member's_sign": {"agree": 2, "disagree": 0}, "on_each_pair's_order": {"agree": 1, "disagree": 0}, "mean_difference": 0.185, "mean_absolute_difference_as_percent_of_the_mean_size": 0.5, "mean_absolute_difference_in_changes_between_members_as_percent_of_their_mean_size": 9.1}}}, {"quantity": "shift from free AsH3's As bonded to 3 H, in eV", "methods_and_checks": ["Plane-wave PAW DFT in VASP 6.6.1, as the difference of total energies with and without a core hole, corrected on a surface for the hole's periodic images. Each functional takes the same structure, which r²SCAN+rVV10 in our DFT code relaxed, mostly from a learned potential's proposal. Each element's binding energies are tied to one measured line, so the functionals' agreement on their size shows little, and it's their changes between members that test them. The runs have a frozen core, and on our test molecules r²SCAN's 2p shifts of Al, Si, P and S were on average 6 to 7% larger than all-electron PySCF's, by up to 0.6 eV, and some metals' were off by as large a share or more. A small shift whose initial- and final-state parts nearly cancel can be off by a larger one. A member with unlike atoms of an element gives the sort that its note names. Unless the quantity names an element, that atom can be of another element from one member to the next, as the one that binds comes first. Outside metals each face has its own zero, its vacuum level, so a change of binding energy between faces includes that of their potentials, and spectra wouldn't show it as it stands. Members can differ in their site and coverage, and their own records have the known errors."], "members": [{"member": "bare Ru(0001)", "note": "3d5/2 of As, bonded to 3 Ru of the surface; counted from free AsH3's As bonded to 3 H; its sort is unchecked against measurements", "r²SCAN": -3.72, "RPBE": -3.73, "PBEsol": -3.37}, {"member": "Ru(0001), with a quarter layer of O in hcp hollows (2×2)", "note": "3d5/2 of As, bonded to 3 Ru of the surface; counted from free AsH3's As bonded to 3 H; its sort is unchecked against measurements", "r²SCAN": -3.45, "RPBE": -3.45, "PBEsol": -3.11}], "agreement": {"margin": 0.1, "all methods": {"on_each_member's_sign": {"agree": 2, "disagree": 0}, "on_each_pair's_order": {"agree": 1, "disagree": 0}}, "RPBE against r²SCAN": {"on_each_member's_sign": {"agree": 2, "disagree": 0}, "on_each_pair's_order": {"agree": 1, "disagree": 0}, "mean_difference": -0.005, "mean_absolute_difference_as_percent_of_the_mean_size": 0.1, "mean_absolute_difference_in_changes_between_members_as_percent_of_their_mean_size": 3.7}, "PBEsol against r²SCAN": {"on_each_member's_sign": {"agree": 2, "disagree": 0}, "on_each_pair's_order": {"agree": 1, "disagree": 0}, "mean_difference": 0.345, "mean_absolute_difference_as_percent_of_the_mean_size": 9.6, "mean_absolute_difference_in_changes_between_members_as_percent_of_their_mean_size": 3.7}}}, {"quantity": "shift from the substrate's own line, of a surface atom that the species has changed, in eV", "methods_and_checks": ["Plane-wave PAW DFT in VASP 6.6.1, as the difference of total energies with and without a core hole, corrected on a surface for the hole's periodic images. Each functional takes the same structure, which r²SCAN+rVV10 in our DFT code relaxed, mostly from a learned potential's proposal. Each element's binding energies are tied to one measured line, so the functionals' agreement on their size shows little, and it's their changes between members that test them. The runs have a frozen core, and on our test molecules r²SCAN's 2p shifts of Al, Si, P and S were on average 6 to 7% larger than all-electron PySCF's, by up to 0.6 eV, and some metals' were off by as large a share or more. A small shift whose initial- and final-state parts nearly cancel can be off by a larger one. A member with unlike atoms of an element gives the sort that its note names. Unless the quantity names an element, that atom can be of another element from one member to the next, as the one that binds comes first. Outside metals each face has its own zero, its vacuum level, so a change of binding energy between faces includes that of their potentials, and spectra wouldn't show it as it stands. Members can differ in their site and coverage, and their own records have the known errors."], "members": [{"member": "bare Ru(0001)", "note": "3d5/2 of surface Ru bonded to H and 9 Ru, and to As of the species; its sort is unchecked against measurements", "r²SCAN": -0.28, "RPBE": -0.28, "PBEsol": -0.28}, {"member": "Ru(0001), with a quarter layer of O in hcp hollows (2×2)", "note": "3d5/2 of surface Ru bonded to H and 9 Ru, and to As of the species; its sort is unchecked against measurements", "r²SCAN": -0.37, "RPBE": -0.36, "PBEsol": -0.37}], "agreement": {"margin": 0.1, "all methods": {"on_each_member's_sign": {"agree": 2, "disagree": 0}, "on_each_pair's_order": {"agree": 0, "disagree": 0, "too_close_to_tell": 1}}, "RPBE against r²SCAN": {"on_each_member's_sign": {"agree": 2, "disagree": 0}, "on_each_pair's_order": {"agree": 0, "disagree": 0, "too_close_to_tell": 1}, "mean_difference": 0.005, "mean_absolute_difference_as_percent_of_the_mean_size": 1.5, "mean_absolute_difference_in_changes_between_members_as_percent_of_their_mean_size": null}, "PBEsol against r²SCAN": {"on_each_member's_sign": {"agree": 2, "disagree": 0}, "on_each_pair's_order": {"agree": 0, "disagree": 0, "too_close_to_tell": 1}, "mean_difference": 0.0, "mean_absolute_difference_as_percent_of_the_mean_size": 0.0, "mean_absolute_difference_in_changes_between_members_as_percent_of_their_mean_size": null}}}]}